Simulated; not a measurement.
{"formula": "La2Ni2Ga3Sn", "space_group": "Cmmm", "property": "plasma frequency and Fermi velocity", "method": {"name": "r²SCAN", "program": "The DFT code and BoltzTraP2 26.3.1", "known_error": "In our tests on 28 metals, its plasma frequencies missed the measured ones by 13% in the median and were mostly too high, most of all in the magnets Fe and FeSn, at 1.7 and 2.6 times the measured."}, "notes": ["BoltzTraP2 interpolated the bands from 528 irreducible k-points. The sums over the Fermi surface are at 300 K, without spin–orbit coupling. The plasma frequency is Drude's, unscreened. All electrons are taken to have one mean free path λ, which isn't calculated. Correlations that make electrons heavier are left out."], "values": {"plasma_frequency_eV": 4.02, "rms_fermi_velocity_1e5_m_per_s": 4.71, "resistivity_times_mean_free_path_1e-16_ohm_m2": 15.1, "lowest_plasma_frequency_eV": 1.63, "highest_plasma_frequency_eV": 4.83, "resistivity_times_mean_free_path_along_best_axis_1e-16_ohm_m2": 10.2, "resistivity_times_mean_free_path_along_worst_axis_1e-16_ohm_m2": 87.0}, "structure": {"cell": {"a": 4.356, "b": 17.786, "c": 4.27}, "sites": [["La", "4i", 0, 0.3557, 0], ["Ni", "4j", 0, 0.0746, 0.5], ["Ga", "2a", 0, 0, 0], ["Ga", "4j", 0, 0.2099, 0.5], ["Sn", "2c", 0.5, 0, 0.5]], "relaxed_in": "r²SCAN", "starting_structure": "a calculated one, made by putting other elements into a structure from the Materials Project or the Crystallography Open Database and relaxing it with the learned potential PET-OMat"}, "ground_state": {"method": "r²SCAN", "program": "dft", "energy_above_hull_meV_per_atom": 37, "magnetic_order": "none"}, "notes_on_the_results": {"notes": ["The plasma frequency is 4.83 eV along c, 4.75 along a and 1.63 along b, with a root mean square of 4.02. On their own k-mesh, these sums have 0.58 states per eV and atom at the Fermi level.", "The resistivity times λ is 10.2 × 10⁻¹⁶ Ω m² along c, 11.2 along a and 87.0 along b, with a harmonic mean of 15.1."]}, "run_times": {"this_property": ["r²SCAN single point with band energies (8 atoms, 270 k-points, bands at 88 k-points): 19 s on 4 vCPUs (AMD EPYC).", "r²SCAN single point with band energies, 4 runs (8 atoms, 270 k-points): from 11 s (bands at 320 k-points) to 16 s (bands at 528 k-points) on 16 vCPUs, summing to 56 s.", "BoltzTraP2, band interpolation and Boltzmann transport, 3 runs (8 atoms, 6 bands): from 3 s (88 irreducible k-points) to 4 s (528 irreducible k-points) on 4 vCPUs (AMD EPYC), summing to 11 s.", "Together these used 17 vCPU-minutes."]}}